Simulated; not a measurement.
{"formula": "Ag4SnSb", "space_group": "P4mm", "property": "Bader charges", "method": {"name": "r²SCAN, with Bader's analysis of the density", "program": "our DFT code", "known_error": "In our tests on over 100 crystals, our DFT code's and VASP's mean charges of an element differed by 0.01 e in the median, and by about 0.3 e at most, in perchlorates, where our DFT code's match a calculation with all the electrons."}, "notes": ["Sites are numbered by element in the order of the structure's list, and are given only where an element's atoms differ by 0.05 e or more.", "A Bader charge is not an oxidation state: in a salt it's usually smaller, and in an alloy it also counts how the atoms share the space.", "Our own script averages the atoms' charges, and gives any maximum of the density on a bond between two like atoms of a non-metal or metalloid to those atoms.", "Electrons between the atoms, as in an electride, count as an atom's unless the density has a maximum there.", "The values leave out spin–orbit coupling."], "values": {"mean_charges_e": {"Ag": -0.08, "Sn": 0.3, "Sb": 0.01}, "charges_of_unlike_sites_e": {"Ag1": -0.06, "Ag2": -0.12, "Ag3": -0.07}, "mean_basin_volumes_Å3": {"Ag": 18.8, "Sn": 23.7, "Sb": 25.9}}, "structure": {"cell": {"a": 4.262, "c": 6.86}, "sites": [["Ag", "1a", 0, 0, 0], ["Ag", "1b", 0.5, 0.5, 0.4223], ["Ag", "2c", 0.5, 0, 0.7087], ["Sn", "1a", 0, 0, 0.408], ["Sb", "1b", 0.5, 0.5, 0.011]], "relaxed_in": "r²SCAN", "starting_structure": "a calculated one from the Alexandria database"}, "ground_state": {"method": "r²SCAN", "program": "our DFT code", "energy_above_hull_meV_per_atom": 69, "magnetic_order": "none"}, "notes_on_the_results": {"notes": ["The remaining notes are on the crystal's structure and ground state.", "The crystal's relaxation began in space group Pm with 6 atoms in the primitive cell, and ended within 0.03 Å of the higher symmetry of space group P4mm."]}, "run_times": {"this_property": ["Our DFT code, r²SCAN single point with Bader charges (6 atoms, 640 k-points): 56 s on 4 vCPUs (AMD EPYC)."]}}